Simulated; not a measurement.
{"formula": "Hf4PdGa", "space_group": "I422", "property": "plasma frequency and Fermi velocity", "method": {"name": "r²SCAN", "program": "The DFT code and BoltzTraP2 26.3.1", "known_error": "In our tests on 28 metals, its plasma frequencies missed the measured ones by 13% in the median and were mostly too high, most of all in the magnets Fe and FeSn, at 1.7 and 2.6 times the measured."}, "notes": ["BoltzTraP2 interpolated the bands from 434 irreducible k-points. The sums over the Fermi surface are at 300 K, without spin–orbit coupling. The plasma frequency is Drude's, unscreened. All electrons are taken to have one mean free path λ, which isn't calculated. Correlations that make electrons heavier are left out."], "values": {"plasma_frequency_eV": 2.97, "rms_fermi_velocity_1e5_m_per_s": 2.83, "resistivity_times_mean_free_path_1e-16_ohm_m2": 17.9, "lowest_plasma_frequency_eV": 2.08, "highest_plasma_frequency_eV": 4.22, "resistivity_times_mean_free_path_along_best_axis_1e-16_ohm_m2": 10.3, "resistivity_times_mean_free_path_along_worst_axis_1e-16_ohm_m2": 28.4}, "structure": {"cell": {"a": 6.665, "c": 5.278}, "sites": [["Hf", "8j", 0.1558, 0.6558, 0.25], ["Pd", "2a", 0, 0, 0], ["Ga", "2b", 0, 0, 0.5]], "relaxed_in": "r²SCAN", "starting_structure": "a calculated one from the Alexandria database"}, "ground_state": {"method": "r²SCAN", "program": "dft", "energy_above_hull_meV_per_atom": 54, "magnetic_order": "none"}, "notes_on_the_results": {"notes": ["The plasma frequency is 2.08 eV in the ab plane and 4.22 along c, with a root mean square of 2.97. On their own k-mesh, these sums have 0.82 states per eV and atom at the Fermi level.", "The resistivity times λ is 28.4 × 10⁻¹⁶ Ω m² in the ab plane and 10.3 along c, with a harmonic mean of 17.9."]}, "run_times": {"this_property": ["r²SCAN single point with band energies, 2 runs (6 atoms, 360 k-points): 25 s (bands at 75 k-points) and 42 s (bands at 196 k-points) on 4 vCPUs (Intel Xeon).", "r²SCAN single point with band energies, 3 runs (6 atoms, 360 k-points): from 20 s (bands at 434 k-points) to 27 s (bands at 320 k-points) on 16 vCPUs (Intel Xeon), summing to 73 s.", "BoltzTraP2, band interpolation and Boltzmann transport, 3 runs (6 atoms, 5 bands): from 4 s (75 irreducible k-points) to 4 s (434 irreducible k-points) on 4 vCPUs (Intel Xeon), summing to 12 s.", "Together these used 25 vCPU-minutes."]}}